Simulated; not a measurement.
{"formula": "Na5Sr3", "space_group": "P4/mmm", "property": "electric field gradients and quadrupole couplings", "method": {"name": "r²SCAN", "program": "dft", "known_error": "In our tests on 74 crystals, 83 quadrupole couplings of various elements lay typically 10% from the measured ones, and within 25% four times in five, though small ones can be far off."}, "notes": ["The gradients are for atoms at rest. Vzz is the tensor's principal value of largest size. A coupling is the size of eQVzz/h, for the isotope's tabulated quadrupole moment Q (Stone, IAEA, INDC(NDS)-0833, 2021). A site's number counts its element's sites in the structure's order."], "caution": "Some of these results are doubtful; see the notes after them.", "structure": {"cell": {"a": 4.288, "c": 19.532}, "sites": [["Na", "1a", 0, 0, 0], ["Na", "2g", 0, 0, 0.2092], ["Na", "2h", 0.5, 0.5, 0.1072], ["Sr", "1b", 0, 0, 0.5], ["Sr", "2h", 0.5, 0.5, 0.3422]], "relaxed_in": "r²SCAN", "starting_structure": "a calculated one from the Alexandria database"}, "values": {"sites": {"Na1": {"Vzz_1e21_V_per_m2": 0.1, "asymmetry": 0.0, "Vzz_axis": "along c", "isotope": "23Na", "quadrupole_coupling_size_MHz": 0.252, "highest_NQR_line_MHz": 0.126}, "Na2": {"Vzz_1e21_V_per_m2": -0.09, "asymmetry": 0.0, "Vzz_axis": "along c", "isotope": "23Na", "quadrupole_coupling_size_MHz": 0.227, "highest_NQR_line_MHz": 0.113}, "Na3": {"Vzz_1e21_V_per_m2": -0.08, "asymmetry": 0.0, "Vzz_axis": "along c", "isotope": "23Na", "quadrupole_coupling_size_MHz": 0.208, "highest_NQR_line_MHz": 0.104}, "Sr1": {"Vzz_1e21_V_per_m2": -0.33, "asymmetry": 0.0, "isotope": "87Sr", "quadrupole_coupling_size_MHz": 2.46, "highest_NQR_line_MHz": 0.409}, "Sr2": {"Vzz_1e21_V_per_m2": 0.2, "asymmetry": 0.0, "isotope": "87Sr", "quadrupole_coupling_size_MHz": 1.5, "highest_NQR_line_MHz": 0.25}}}, "ground_state": {"method": "r²SCAN", "program": "dft", "energy_above_hull_meV_per_atom": 15, "magnetic_order": "none"}, "notes_on_the_results": {"notes": ["At Na3, a coarser mesh of k-points changes the gradient by 7%.", "At Sr1 and Sr2, a coarser mesh of k-points may change the gradient by up to a quarter, or by 0.04 × 10²¹ V/m² where it is small.", "The remaining notes are on the crystal's structure and ground state.", "The crystal's relaxation began in space group Cmmm with 8 atoms in the primitive cell, and ended within 0.03 Å of the higher symmetry of space group P4/mmm."]}, "run_times": {"this_property": ["r²SCAN single point with electric field gradients, 2 runs (8 atoms): 9 s (1,200 k-points) and 10 s (512 k-points) on 16 vCPUs."]}}